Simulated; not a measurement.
{"formula": "Ru2TiSi", "space_group": "Fm-3m", "property": "dielectric response", "method": {"name": "r²SCAN perturbation theory, at 0 K", "program": "dft", "known_error": "In our tests against measurements, in r²SCAN, electronic permittivities over 5, in transition metals' compounds, were typically 16% too high (12 crystals), and static ones over 40 were from 6 to 130% too high, the largest worst (8, mostly measured at room temperature)."}, "notes": ["The indices and the reflectance, at normal incidence, hold well below the gap and above the vibrations, and the polarisability is by Clausius and Mossotti's relation.", "The listed frequencies are harmonic, at Γ and transverse, with each degenerate set given once. Stability away from Γ wasn't calculated.", "The remaining notes are on the crystal's structure and ground state.", "In an intermetallic compound, boride, carbide or silicide of a transition metal, the gap in r²SCAN can be too wide as well as too narrow."], "caution": "Some of these results are doubtful; see the notes after them.", "structure": {"cell": {"a": 5.96}, "sites": [["Ru", "8c", 0.25, 0.25, 0.25], ["Ti", "4a", 0, 0, 0], ["Si", "4b", 0.5, 0.5, 0.5]], "relaxed_in": "r²SCAN", "starting_structure": "a calculated one from the Materials Cloud three-dimensional crystals database, as copied in the data set Massive Atomic Diversity"}, "values": {"static_permittivity": 53.9, "electronic_permittivity": 25.7, "ionic_permittivity": 28.2, "refractive_index": 5.07, "principal_refractive_indices": [5.066, 5.066, 5.066], "birefringence": 0.0, "reflectance_below_the_gap": 0.449, "electronic_polarisability_Å3_per_formula_unit": 11.3, "static_permittivity_tensor": [[53.9, 0, 0], [0, 53.9, 0], [0, 0, 53.9]], "electronic_permittivity_tensor": [[25.7, 0, 0], [0, 25.7, 0], [0, 0, 25.7]], "born_charges_e": [{"site": "Ru", "mean": -5.38}, {"site": "Ti", "mean": 6.11}, {"site": "Si", "mean": 4.65}], "infrared_active_frequencies_cm-1": [263, 302], "permittivity_that_each_adds": [27.6, 0.6], "other_optical_frequencies_cm-1": [266], "highest_polar_longitudinal_frequency_cm-1": 383}, "ground_state": {"method": "r²SCAN", "program": "dft", "energy_above_hull_meV_per_atom": 0, "magnetic_order": "none"}, "notes_on_the_results": {"notes": ["The k-mesh may be coarse for the vibrations. It wasn't refined further, since a small error in their forces would change the static permittivity by under 4%.", "The least direct gap is only 0.70 eV in r²SCAN, whose gaps are usually too narrow, so the electronic permittivity and the figures that follow from it may be too large. In our tests r²SCAN's ε∞ was 7% above measurement in GaAs, but 29% in Cu₂O, whose band edge has d states.", "Of the 28.2 that the ions add to the mean permittivity, 27.6 comes from the vibration at 263 cm⁻¹ (kinetic energy 50% Ti, 27% Ru and 22% Si). The polar vibrations' mean frequency, weighted by what each adds and taken over inverse squares, is 264 cm⁻¹.", "The lowest optical vibration's kinetic energy is 50% Ti, 27% Ru and 22% Si, and the highest one's 68% Si and 32% Ti.", "With so narrow a gap the electronic permittivity can be far off.", "The structure's symmetry forbids piezoelectricity."]}, "run_times": {"this_property": ["r²SCAN DFPT Γ-point phonons, permittivity and Born charges with their ground state (4 atoms, 9×9×9 k-mesh, 14×14×14 k-mesh for the density and further k-points of its own for the field's response): 43 s on 4 vCPUs (Intel Xeon 6975P-C)."]}}